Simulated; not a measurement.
{"formula": "CaCrB3O7", "space_group": "Cmme", "property": "lattice thermal conductivity", "of": {"temperature_K": 600}, "method": {"name": "the phonons' Boltzmann equation with three-phonon, four-phonon and isotope scattering but none by spins, and wave-like tunnelling between branches, on forces from r²SCAN+U", "program": "The DFT code, phono3py 4.13 and FourPhonon 1.3, with our own scripts for the force constants", "known_error": "In our test of r²SCAN near 300 K on 44 crystals that are bonded in three dimensions, it lay typically 13% above single crystals' measured values and 50% above polycrystals', and one in ten was off by a factor of 2. None of those was a metal or a magnet, or held hydrogen."}, "notes": ["The crystal is taken as perfectly ordered, and any mixing of its elements on one kind of site, as in a solid solution, would usually lower the conductivity, and greatly if their masses differ widely.", "The conductivity is a mean over directions, for the perfect lattice as it is at 0 K, whether or not that survives to this temperature.", "The force constants were fitted to the forces in 58 randomly displaced supercells, with Born charges found by perturbation theory with PBEsol+U, on the crystal as relaxed in that, with a U of 2.8 eV on Cr.", "The forces are those of the ferromagnetic state that was calculated, at 0 K. Heat that the spins carry is left out, and so is their scattering of phonons. That scattering would lower the lattice's part, above all where the spins are disordered. In our test at 300 K, MnF₂, MnO and MnTe, and NiO and Fe₂O₃ with a U, came out at 0.7 to 1.4 times their measured conductivities, but Cr₂O₃ at 3.4 times.", "The strongest bonds set the cubic forces' share, which says little of a loosely held atom.", "The carriers' medians are weighted by the heat that each mode carries, and that of the free path needn't be the product of the other two. These medians follow whichever modes still carry the heat, so more scattering can raise them.", "Branches are counted from the lowest at each wavevector.", "The phonons' mesh has 270 wavevectors, and a listed mode's share of the heat is that of all its equivalent wavevectors together. The modes nearest Γ also stand for the longer waves that the mesh misses, so their shares, and those of the lowest frequencies, depend on the mesh. The four-phonon rates are sampled at random, so the lifetime and share of a mode that is scattered mostly that way can be far off.", "Tunnelling between branches is in the conductivity, and is left out of the shares of the heat and of the medians.", "An element's sites are numbered in the order in which the structure lists them.", "The heat capacity and the diffusivity too are the vibrations' alone.", "Wavevectors q are in the reciprocal axes of the conventional cell.", "The remaining notes are on the crystal's structure and ground state.", "In our tests on oxides, the gap in r²SCAN with a U missed measured ones by 0.5 eV on average, and was about as often too wide as too narrow.", "r²SCAN+U can choose the wrong magnetic order, or give one to a crystal that really has none."], "caution": "The crystal's structure or ground state is in some doubt; see the notes after the results.", "values": {"conductivity_W_per_m_K": 5.5, "conductivity_by_axis_W_per_m_K": {"a": 5.0, "b": 6.0, "c": 5.3}, "isotopically_pure_conductivity_W_per_m_K": 5.5, "conductivity_in_100_nm_grains_W_per_m_K": 4.7, "conductivity_by_axis_within_one_100_nm_grain_W_per_m_K": {"a": 4.5, "b": 5.3, "c": 4.4}, "frequency_below_which_heat_is_carried_in_100_nm_grains_cm-1": {"50%": 191, "90%": 682}, "percent_of_heat_by_the_lowest_three_branches_in_100_nm_grains": 36, "lattice_thermal_diffusivity_mm2_per_s": 1.4, "isochoric_heat_capacity_MJ_per_m3_K": 3.92, "heat_carriers": {"median_free_path_nm": 4.9, "median_speed_km_per_s": 4.4, "median_lifetime_ps": 1.5, "percent_of_heat_capacity_that_carries_half_the_heat": 1.4}, "frequency_below_which_heat_is_carried_cm-1": {"50%": 152, "90%": 644}, "percent_of_heat_by_frequency_cm-1": {"0 to 100": 33, "100 to 200": 26, "200 to 300": 11, "300 to 400": 7, "400 to 500": 6, "500 to 600": 5, "600 to 700": 5, "700 to 800": 2, "over 800": 4}, "percent_of_heat_by_branch": {"1": 9, "2": 23, "3": 12, "4": 5, "5": 2, "6": 2, "7 to 72": 46}, "modes_that_carry_the_most_heat": [{"branch": 2, "at": "q = (0, 1/3, 1/9)", "equivalent_wavevectors": 4, "frequency_cm-1": 80, "speed_km_per_s": 6.1, "lifetime_ps": 15, "percent_of_heat": 6.0}, {"branch": 3, "at": "q = (0, 0, 1/9)", "equivalent_wavevectors": 2, "frequency_cm-1": 84, "speed_km_per_s": 9.9, "lifetime_ps": 7.0, "percent_of_heat": 3.9}, {"branch": 2, "at": "q = (1/5, 0, 1/9)", "equivalent_wavevectors": 4, "frequency_cm-1": 72, "speed_km_per_s": 5.7, "lifetime_ps": 11, "percent_of_heat": 3.6}, {"branch": 4, "at": "q = (0, 1/3, 1/9)", "equivalent_wavevectors": 4, "frequency_cm-1": 122, "speed_km_per_s": 8.6, "lifetime_ps": 4.0, "percent_of_heat": 3.2}, {"branch": 3, "at": "q = (1/5, 0, 0)", "equivalent_wavevectors": 2, "frequency_cm-1": 79, "speed_km_per_s": 8.9, "lifetime_ps": 5.7, "percent_of_heat": 2.7}, {"branch": 2, "at": "q = (1/5, 1/3, 1/9)", "equivalent_wavevectors": 8, "frequency_cm-1": 88, "speed_km_per_s": 5.2, "lifetime_ps": 5.1, "percent_of_heat": 2.5}, {"branch": 3, "at": "q = (0, 1/3, 0)", "equivalent_wavevectors": 2, "frequency_cm-1": 101, "speed_km_per_s": 10, "lifetime_ps": 3.2, "percent_of_heat": 2.2}, {"branch": 2, "at": "q = (1/5, 1/3, 0)", "equivalent_wavevectors": 4, "frequency_cm-1": 73, "speed_km_per_s": 5.3, "lifetime_ps": 7.0, "percent_of_heat": 2.1}], "heat_capacity_weighted_anharmonic_linewidth_percent_of_frequency": 2.9, "cubic_forces_at_classical_thermal_displacements_percent_of_harmonic": 15, "four_phonon_percent_of_heat_carrying_phonons_scattering": 19, "tunnelling_percent_of_conductivity": 19}, "structure": {"cell": {"a": 7.925, "b": 11.839, "c": 4.483}, "sites": [["Ca", "4e", 0.25, 0.25, 0], ["Cr", "4c", 0, 0, 0], ["B", "4b", 0.25, 0, 0.5], ["B", "8m", 0, 0.1386, 0.4568], ["O", "4g", 0, 0.25, 0.3229], ["O", "8m", 0, 0.1373, 0.7671], ["O", "16o", 0.1476, 0.0742, 0.3075]], "relaxed_in": "r²SCAN+U (U = 1 eV on Cr)", "starting_structure": "a guess, made by putting other elements into another crystal's structure, and relaxing or resizing it with learned potentials"}, "ground_state": {"method": "r²SCAN+U", "program": "dft", "energy_above_hull_meV_per_atom": 0, "magnetic_order": "ferromagnetic", "kind_of_order_is_decided_in_this_method": false}, "notes_on_the_results": {"notes": ["The conductivity would be 24% higher without four-phonon scattering, and unchanged in the relaxation-time approximation.", "Our own correction for the longest sound waves, which phono3py's mesh samples poorly, gives 11% of the conductivity.", "The grains' walls are taken to scatter every phonon. The conductivity in grains includes 1.1 W/(m K) of tunnelling, which was calculated again with the walls' scattering added to the modes' widths. The values by axis within one grain include tunnelling.", "Tunnelling isn't calculated again for the mean values without four-phonon scattering and with one isotope of each element, but is held at 1.1 W/(m K).", "By the fitted force constants, the lowest optical mode at Γ is 106 cm⁻¹, with 91% of its kinetic energy on Ca; and the lowest mode of the waves that double the cell, at q = (0, 0, 1/2), is 79 cm⁻¹, moving the atoms mostly along a, with 55% of its kinetic energy on Ca and 39% on O (22% on O1 and 14% on O3). A mode can be low because its atoms are heavy, so these shares needn't show which atom is held most loosely.", "A separate calculation of its harmonic spectrum, by frozen waves, found no imaginary mode at its own wavevectors.", "The remaining notes are on the crystal's structure and ground state.", "The magnetic order is undecided, since the lowest states are too close to rank with confidence.", "The gap depends on the order: in r²SCAN+U and on the same k-points, another state, with opposed spins and no net moment, has a gap that is 0.41 eV wider."]}, "run_times": {"this_property": ["Drawing of randomly displaced supercells: 2 s on 4 vCPUs (Intel Xeon).", "r²SCAN+U single point, 62 runs (spin-polarised): from 9 s (72 atoms, 2×2×2 k-mesh) to 52 s (96 atoms, 12 k-points) on 16 vCPUs (AMD EPYC), summing to 22 min.", "PBEsol+U single point (24 atoms, 54 k-points, spin-polarised): 13 s on 4 vCPUs (AMD EPYC).", "PBEsol+U single point (24 atoms, 224 k-points, spin-polarised): 12 s on 16 vCPUs (AMD EPYC).", "PBEsol+U relaxation (24 atoms, 54 k-points, spin-polarised, 6 steps): 10 s on 16 vCPUs (AMD EPYC).", "PBEsol+U single point with band energies, 2 runs (24 atoms, 224 k-points, spin-polarised): 16 s (bands at 17 k-points) and 18 s (bands at 71 k-points) on 16 vCPUs (AMD EPYC).", "PBEsol+U DFPT permittivity and Born charges with their ground state (24 atoms, 72 k-points, further k-points of its own for the field's response, spin-polarised): 41 s on 16 vCPUs (AMD EPYC).", "phono3py and FourPhonon, phonon Boltzmann transport with three-phonon scattering and randomly sampled four-phonon processes, after a fit of force constants to given forces (24 atoms, 270 three-phonon q-points): 3.9 min on 16 vCPUs (AMD EPYC).", "Together these used 7.5 vCPU-hours."]}}